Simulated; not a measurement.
{"property": "core-level binding energies and their shifts (XPS)", "surface": "α-cristobalite SiO₂(101) with 2.4 OSiMe₃ and 2.4 OH per nm²", "species": "NH (imidogen), after a reaction on the surface. It has become CH4N (with CH3 from the slab, bonded to the surface's Si). Within the slab 1 Si–C bond opened.", "structure_from": "r²SCAN+rVV10 in our DFT code relaxed it, after a search with a learned potential. That search was for the whole adsorbate and met this product on the way, so other products may lie lower, and the barrier to it wasn't calculated. In that functional it lies at -4.44 eV from the clean slab and the free adsorbate.", "series": ["Core levels of the products of the adsorption of NHx on α-cristobalite SiO₂(101) with 2.4 OSiMe₃ and 2.4 OH per nm², changing the number of H", "Core levels of the products of the adsorption of NH on the metals, nitrides and oxides that meet in selective deposition, changing the surface"], "slab": "The slab was cut from the bulk crystal, with two sheets of tetrahedra. Its lowest layers are held at the bulk's places, and their cut bonds are capped with H. Its top was annealed with the learned potential PET-MAD-S 1.6, and r²SCAN+rVV10 then chose among several forms. SiMe₃ took the place of H in half of the silanols. Here its cell has 64 O, 36 Si, 49 H, 12 C and N in all, on 1.63 nm², which makes 0.61 of the added species per nm². The groups are crowded, and this is one of several ways to place them.", "definition": "A binding energy is the energy that takes one electron out of that atom's core shell, with the other electrons relaxed and the nuclei held, as in the main line of an X-ray photoelectron spectrum (XPS). It counts from the clean face's vacuum level, with the substrate's own lines held where they are on the clean face, as spectra are aligned in practice. A measured spectrum counts from the sample's Fermi level, and so lies several eV lower, so it's the distances between the lines here, the substrate's included, that compare with one. A shift is this line less the other, so that a positive one is a higher binding energy. Its initial-state part is the change in the depth of the shell's Kohn–Sham level without a hole, and its final-state part is the rest, which is negative where the hole is better screened. Satellites, multiplets and vibrations are left out.", "method": "Plane-wave PAW DFT in VASP 6.6.1, in r²SCAN, HSE06 and PBEsol, all on that one structure, with a cutoff of 450 eV, real-space projectors, Gaussian smearing of 0.05 eV, the Γ point, and the Coulomb kernel cut off across the vacuum. The PAW files are O, Si_GW, H, C and N_GW. Each energy is the difference of two self-consistent total energies, with and without the hole (ΔSCF). The hole is spherical and has no spin, and the rest of the core is frozen. The runs have no spin. The electron leaves the slab. Our own classical correction turns the thin slab, with a hole in every cell, into a thick solid with one hole. It treats the hole as a charge in a layered dielectric (after Komsa and Pasquarello, Phys. Rev. Lett. 110, 095505, 2013), whose permittivity is the slab's own answer to a field in r²SCAN. With a hole the bands' fillings are held, with few or no empty bands, so VASP's warnings of too few bands and of their order are expected. The energy is minimised until a step gains under 3 meV, or for at most 16 steps (twice, if those still gain over 30), in PBEsol from the ground state's orbitals, and then in each other functional from the last one's. That aims at the state which grows out of the ground state, though where the hole pulls an empty level down, electrons can drift into it. Charges are Bader's, from critic2, and count the hole's own. They're only a rough guide to a shift, since a hole makes its atom's basin swell, and the border between two atoms of one element moves easily. So a species' gain of Bader electrons overstates what the hole draws from the slab, most of all where its atom is bonded to the surface. A bond here is a distance within about 0.4 Å of the sum of two covalent radii.", "scale": "The calculation gives only differences, so each functional is made to match one measured line of each element, which no shift depends on: N 1s at 405.52 eV in NH3 gas (as given by Jana and Herbert, 2023); Si 2p3/2 at 107.1 eV in SiH4 gas (our estimate from the 107.3 eV that Ozaki et al., 2016 give for Si 2p, which we take for the doublet's centre); C 1s at 290.84 eV in CH4 gas (as given by Wang and Chong, 2025); O 1s at 539.9 eV in H2O gas (as given by Ozaki et al., 2016).", "known_errors": "Our lab check was on OH, water and small molecules on oxides, half of them on TiO₂. r²SCAN missed 14 measured shifts between two lines of one element in one sample by 0.30 eV on average, or 11% of their mean size (HSE06 by 0.31 eV and PBEsol by 0.29 eV), and by 1.1 at most, and had the right sign in 14 of the 14 of 0.2 eV or more. It missed 4 distances between lines of unlike elements by 0.34 eV on average, or 0.16% (HSE06 by 0.26 eV and PBEsol by 0.53 eV), and by 0.5 at most. That met our own marks. It had no case like this one, with such a species on this sort of substrate, so these values' errors may be larger. On the molecules by which we chose the PAW files, r²SCAN's shifts differed on average from those of all-electron PySCF, whose whole core relaxes, by 0.04 eV for N (1%; 8 molecules; 0.02 eV in the final-state part alone), 0.18 eV for Si (7%; 6 molecules; 0.11 eV in the final-state part alone), 0.05 eV for C (1%; 10 molecules; 0.03 eV in the final-state part alone) and 0.03 eV for O (2%; 8 molecules; 0.05 eV in the final-state part alone). In tests on a few insulators and semiconductors, a line moved by 0.03 eV on average and 0.16 at most with the holes twice as far apart, at the same coverage (21 holes, in PBEsol); by 0.03 eV on average and 0.10 at most with a thicker slab (9 holes, in PBEsol); by 0.01 eV on average and 0.08 at most with a finer k-mesh (15 holes, in PBEsol); by 0.03 eV on average and 0.13 at most with a cutoff of 600 eV and exact projectors (9 holes, in r²SCAN). Between our thin slabs of one compound, the distance of the substrate's own lines from each other varies by up to about 0.4 eV (0.7 in SrTiO₃). No shift of a surface species from a free molecule was checked against measurements, and such a one also has the error of the face's vacuum level. The lines are for this coverage, and include the field of the species in the other cells. In three PBEsol tests outside metals, a quarter of the coverage moved a line by 0.14 to 0.37 eV, or 14 to 27% of the species' change to the vacuum level. A line also depends on its structure: bonds 0.02 Å shorter moved one molecule's Hf 4f by 0.22 eV.", "substrate": {"about": "Its own lines are of a hole on one atom near the clean slab's middle, which is only 7 Å under its outermost atoms, moved by their initial-state shifts to the mean of that element's atoms there.", "binding_energy_eV": {"Si 2p3/2": {"r²SCAN": 107.84, "HSE06": 107.87, "PBEsol": 107.58}, "O 1s": {"r²SCAN": 537.27, "HSE06": 537.23, "PBEsol": 537.22}}, "electronic_permittivity_in_the_slab's_middle_in_r²SCAN": 2.2, "change_of_the_vacuum_level_from_the_clean_face's_in_r²SCAN_eV": -0.17}, "lines": [{"line": "N 1s", "atom": "N1", "which_is": "N in NH, bonded to H, and to C and Si of the surface", "atoms_like_it_with_itself": 1, "bond_lengths_ang": {"H": [1.02], "surface C": [1.47], "surface Si": [1.75]}, "hydrogen_bonds": ["accepted from O, 1.67 Å from the H", "donated to O, 2.27 Å from the H"], "height_over_the_clean_face's_outermost_heavy_atom_ang": -2.0, "binding_energy_eV": {"r²SCAN": 403.52, "HSE06": 403.56, "PBEsol": 403.59}, "shifts": [{"from": "free NH3's N bonded to 3 H", "eV": {"r²SCAN": -2.0, "HSE06": -1.96, "PBEsol": -1.93}, "initial-state_part_in_r²SCAN_eV": 0.28, "final-state_part_in_r²SCAN_eV": -2.28}], "in_r²SCAN": {"bader_charge_without_and_with_the_hole_e": [-1.56, -1.34], "species'_gain_of_bader_electrons_with_the_hole": 0.55, "correction_for_the_hole's_images_already_included_eV": 2.16}}, {"line": "Si 2p3/2", "atom": "Si2", "which_is": "surface Si bonded to O and 2 C, and to N of the species", "atoms_like_it_with_itself": 1, "bond_lengths_ang": {"O": [1.64], "C": [1.85, 1.86], "species N": [1.75]}, "height_over_the_clean_face's_outermost_heavy_atom_ang": -1.5, "binding_energy_eV": {"r²SCAN": 106.27, "HSE06": 106.29, "PBEsol": 106.18}, "shifts": [{"from": "the substrate's own line", "eV": {"r²SCAN": -1.57, "HSE06": -1.58, "PBEsol": -1.4}, "initial-state_part_in_r²SCAN_eV": -1.32, "final-state_part_in_r²SCAN_eV": -0.25}], "in_r²SCAN": {"bader_charge_without_and_with_the_hole_e": [2.98, 2.48], "correction_for_the_hole's_images_already_included_eV": 2.19}}, {"line": "C 1s", "atom": "C3", "which_is": "surface C bonded to 3 H, and to N of the species", "atoms_like_it_with_itself": 1, "bond_lengths_ang": {"H": [1.09, 1.09, 1.1], "species N": [1.47]}, "height_over_the_clean_face's_outermost_heavy_atom_ang": -1.0, "binding_energy_eV": {"r²SCAN": 290.73, "HSE06": 290.73, "PBEsol": 290.66}, "in_r²SCAN": {"bader_charge_without_and_with_the_hole_e": [0.37, -0.74], "correction_for_the_hole's_images_already_included_eV": 2.2}}], "agreement_of_the_functionals": {"shifts_whose_sign_they_agree_on": 2, "shifts_whose_sign_they_disagree_on": 0, "their_mean_span": "0.12 eV, or 7% of the shifts' mean size"}, "clean_face's_top_atoms'_binding_energies_in_r²SCAN_eV": ["C bonded to 3 H and Si, 0.0 Å deep: 289.00", "Si bonded to O and 3 C, 1.4 Å deep: 105.70", "Si bonded to 4 O, 4.9 Å deep: 107.86", "C bonded to 3 H and Si, 0.8 Å deep: 288.84", "C bonded to 3 H and Si, 1.9 Å deep: 288.60", "Si bonded to 4 O, 4.3 Å deep: 107.73"], "structure": {"about": "In Å, with z along the outward normal. The atoms with lines are numbered, and the rest of the species and the slab's nearest atoms follow.", "cell_ang": [[12.857, 0.0, 0.0], [-2.052, 12.692, 0.0], [0.0, 0.0, 23.0]], "atoms": ["N1 0.00 0.00 0.00", "Si2 0.54 1.58 0.52", "C3 -0.46 -0.95 1.03", "H -0.72 0.08 -0.71", "H 0.36 -1.16 1.72", "H -0.74 -1.89 0.56", "H -1.32 -0.58 1.60", "O 1.35 2.22 -0.76", "H 1.06 -0.96 -0.86", "C 1.67 1.39 1.97", "C -0.87 2.68 1.03", "O -1.53 -0.41 -2.78", "O -2.43 1.56 -1.40", "H 2.15 2.35 2.18", "H 1.09 1.11 2.86", "H -0.55 3.37 1.81", "H -1.68 2.08 1.44", "H 2.45 0.65 1.82", "H -1.27 3.26 0.20", "O 1.63 -1.68 -1.28", "Si -2.36 0.96 -2.91", "H -3.31 -2.18 1.08", "H -2.21 -3.45 1.60", "Si 1.58 2.65 -2.28", "H -2.88 2.40 -1.26", "H 0.20 -4.12 1.31", "H 3.74 1.55 -0.12", "H 0.55 4.96 0.37"]}, "run_times": ["the ground state of a slab in VASP, in PBEsol and then r²SCAN and then HSE06, with its answer to a field (162 atoms): 1,368 s on 16 vCPUs (Intel Xeon).", "a core hole of a slab in VASP, in PBEsol and then r²SCAN and then HSE06, 3 runs (162 atoms): 853 to 1,067 s each on 16 vCPUs (AMD EPYC, Intel Xeon)."]}